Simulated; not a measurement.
{"formula": "ZnGa2Se4", "space_group": "P-42m", "property": "point defect", "of": {"defect": "Se on Ga's site"}, "method": {"name": "r²SCAN supercell at one k-point, searched from several starting structures in PBEsol, corrected for its size, and set against HSE06's band edges", "program": "VASP 6.6.1, with our DFT code for the band edges and the permittivity, and pydefect 0.10.1 for the correction"}, "notes": ["Charges from +3 to −3 were calculated, in a supercell of 56 atoms whose images lie 11.3 Å apart. There, at one mean-value k-point, away from Γ, VASP relaxed 27 defect structures with PBEsol, and then, with r²SCAN, the best at each charge that the defect held. A relaxation stops, often at its first step in the second functional, once it is predicted to gain under 4 meV more in the first or 8 meV in the second, and that gain is counted. One that runs out of steps may have up to 50 meV left. The size correction (after Kumagai and Oba) uses a static permittivity of 9.9 to 10.2 by axis.", "Only the nearest neighbours are listed, so longer bonds may be left out.", "The remaining notes are on the crystal's structure and ground state.", "The gap in r²SCAN is typically 20 to 30% too narrow, by our tests."], "caution": "Some of these results are doubtful; see the notes after them.", "values": {"host_band_gap_eV": 2.17, "stable_charges": [1, 0, -1], "transition_levels": [{"charges": "+1/0", "above_valence_band_eV": 0.83, "below_conduction_band_eV": 1.34}, {"charges": "0/-1", "above_valence_band_eV": 1.27, "below_conduction_band_eV": 0.91}], "formation_energy_with_fermi_level_at_valence_band_top_eV": {"+1": 0.9, "0": 1.73, "-1": 3.0, "-2": 5.27, "-3": 7.46}, "formation_energy_with_fermi_level_in_mid_gap_eV": 1.73, "growth_for_these_energies": {"favours_the_defect": "most", "chemical_potentials_from_elements_at_0_K_eV": {"Se": 0.0, "Ga": -1.82}, "in_equilibrium_with": ["elemental Se", "solid ZnSe from the Materials Project"]}, "opposite_growth": {"chemical_potentials_from_elements_at_0_K_eV": {"Se": -0.87, "Ga": -0.52}, "in_equilibrium_with": ["solid ZnSe from the Materials Project", "solid GaSe from the Materials Project"], "adds_to_formation_energy_eV": 2.18}, "unpaired_electrons": {"+1": 0, "0": 1, "-1": 0}, "capture_of_a_carrier": {"charge_before": -1, "captures": "hole", "zero_phonon_line_eV": 1.27, "relaxation_energy_eV": 0.33, "mean_phonon_energy_meV": 18, "huang_rhys_factor": null, "classical_barrier_to_nonradiative_capture_eV": 0.66, "emission_peak_if_radiative_eV": 0.94, "emission_width_at_300_K_eV": 0.31}}, "structure": {"cell": {"a": 5.463, "c": 5.635}, "sites": [["Zn", "1a", 0, 0, 0], ["Ga", "2f", 0.5, 0, 0.5], ["Se", "4n", 0.2659, 0.2659, 0.2394]], "relaxed_in": "r²SCAN", "starting_structure": "a calculated one from the Alexandria database"}, "ground_state": {"method": "r²SCAN", "program": "our DFT code", "energy_above_hull_meV_per_atom": 9, "magnetic_order": "none"}, "notes_on_the_results": {"notes": ["Aligned by the mean electrostatic potential, HSE06's valence-band top lies 0.29 eV below r²SCAN's, and its conduction-band bottom 0.22 eV above r²SCAN's, whose gap is 1.67 eV with the supercell's settings. Unless it is said below, a deep level stays put while those edges move, so its depth changes by that edge's shift.", "At a charge of +1, it has 4 Se at 2.54 to 2.61 Å, where Ga had 4 Se at 2.43 Å. At a charge of 0, with one unpaired electron and 82% of the atoms' spin on two Se, it has 4 Se at 2.53 to 3.08 Å, where Ga had 4 Se at 2.43 Å, and lies 0.5 Å off the site. At a charge of −1, it has 3 Se at 2.51 to 2.59 Å, where Ga had 4 Se at 2.43 Å (of which 1 Se is now 3.50 Å away), and lies 0.8 Å off the site.", "At a charge of −3 it or the atoms near it can rearrange, but the best such structure that was found misses being stable by 0.11 eV where it comes nearest: it has 1 Zn at 2.50 Å and 2 Se at 2.53 to 2.58 Å, where Ga had 4 Se at 2.43 Å (of which 2 Se are now 3.55 to 3.62 Å away), and lies 1.4 Å off the site, and one Se atom has moved 0.8 Å away from the defect's site.", "At a charge of −1 the defect can capture a hole from the valence-band top, which frees 1.27 eV. The atoms then move, by 10.2 amu^½ Å in mass-weighted distance, and give 0.33 eV to phonons, so the emission peaks at 0.94 eV. Of that relaxation, 0.08 eV is the correction for the cell's size, mostly for the ions' polarisation beyond it. The motion and its forces are only those within the cell. By the forces that set off that motion, the phonons' mean energy is 18 meV, and so the Huang–Rhys factor is 18. That makes the band 0.18 eV wide at half its height in the cold, and 0.31 eV at 300 K. The two states' parabolas cross 0.66 eV up, which is the classical barrier to capture without light. Any error in HSE06's gap passes into these energies. Stiff modes rule the phonons' mean energy, and far softer ones the atoms' motion, so that Huang–Rhys factor can't be trusted. In our tests in GaN, this method's emission peaks were 0.15 to 0.9 eV too low.", "The remaining notes are on the crystal's structure and ground state.", "The crystal lies 9 meV per atom above another structure of this formula, one from the Materials Project in space group I-4."], "on_the_method": {"known_error": "This sort of defect wasn't checked systematically, but donors' levels deeper than 0.1 eV were 0.4 eV from measured ones on average, and anion vacancies' 0.6 eV; formation energies were 0.5 eV off for Schottky and Frenkel pairs, nearly all in halides, and a like calculation of neutral oxygen vacancies was 0.8 eV off."}}, "run_times": {"this_property": ["Our DFT code, r²SCAN single point (7 atoms, 54 k-points): 7 s on 4 vCPUs (Intel Xeon).", "Our DFT code, HSE06 single point with band energies, 2 runs (7 atoms, 54 k-points, bands at 1 k-point): 20 to 42 s each on 16 vCPUs.", "Our DFT code, r²SCAN single point with band energies (7 atoms, 108 k-points, bands at 4 k-points): 8 s on 4 vCPUs (Intel Xeon).", "Our DFT code, r²SCAN DFPT Γ-point phonons, permittivity and Born charges with their ground state (7 atoms, 5×5×5 k-mesh, further k-points of its own for the field's response): 29 s on 16 vCPUs (AMD EPYC).", "pydefect, finite-size charge corrections, 29 runs: 2 to 3 s each on 4 vCPUs (AMD EPYC), summing to 62 s.", "Its runs, timed or not, include those on the perfect crystal, and any on an element, but not those behind its hull of competing phases."]}}